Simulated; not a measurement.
{"property": "capture of carriers at a defect's level", "host": "β-Si₃N₄", "formula": "Si3N4", "space_group": "P6_3/m", "defect": "an interstitial Si", "symbol": "Si_i", "level": "(0/-1)", "series": ["Capture at the levels of Si_i in β-Si₃N₄", "Capture at the (0/-1) level of Si_i in β-Si₃N₄, alone and with a neighbouring defect", "Capture at the (0/-1) level of interstitials in β-Si₃N₄", "Capture at the (0/-1) level of interstitial Si, in several hosts"], "method": "Every value is calculated by DFT, and not measured, in our plane-wave PAW DFT code. Each is under its method's name: the screened hybrid HSE06; DD-r²SCAN, which is r²SCAN with a share of 1/ε∞ = 0.248 of unscreened exact exchange; the middle-range hybrid HISS; or plain r²SCAN, whose gap is too narrow. The cell has 168 sites, on r²SCAN's lattice, with one mean-value k-point and smooth cutoffs centred on 480 eV (HSE06 and HISS) and 510 eV (DD-r²SCAN and r²SCAN). Each charge's start came from a search of many sites, shapes and spins in r²SCAN and HSE06. HSE06 relaxed those starts. To find two states that a downhill path joins, one charge's structure is then given the other charge and relaxed. Each method relaxed both states at those spins, and followed each along the line through the minima, with closed shells kept unpolarised. Lower electronic states were searched for at both minima's structures, and not at the other points. The points take a looser SCF tolerance than the default, which moved a test's energy by under 0.2 meV. Where the carrier leaves its orbital on the defect, the difference of the two curves is extended as a straight line. Levels have Kumagai and Oba's correction (Phys. Rev. B 89, 195205), and count from that method's own band edges. The ions beyond the cell are added, as a second vibration that a point charge displaces, to the relaxation energies, Huang–Rhys factors, light, barriers and cross-sections. Cross-sections follow Alkauskas, Yan and Van de Walle (Phys. Rev. B 90, 075202), on each method's anharmonic curves. All take HSE06's electron–phonon coupling with the bands within 26 meV of the edge, uncorrected for the cell's charge, and a point charge's Sommerfeld factor at HSE06's harmonic mean mass. That analysis is by our own code. There is no spin–orbit coupling, dispersion term, vibrational entropy or narrowing of the gap by vibrations.", "lab_check": {"result": "This kind missed most of the marks that were set before it was compared with measurements. Only its levels passed. The figures are HSE06's, mostly for Si, Ge and GaN, and no gate oxide or silicon nitride was checked.", "levels": "Passed in HSE06 and DD-r²SCAN, and missed in the other two. 55 of 57 were found, and missed by 0.13 eV on average (10% of the gap), and by up to 0.67. DD-r²SCAN's missed by 0.13, HISS's by 0.18 and r²SCAN's by 0.28. Differences within a host missed by 0.14 eV, which is 90% of their mean size, though those over 0.2 eV had the right sign in 93% of pairs. The only three in oxides (Ga₂O₃ and ZnO) were all about 0.4 eV too shallow (34 to 71% of their depth). HSE06's gaps of GaN and AlN are 8% too narrow, and the other hybrids' 5 to 16% too wide. Oxides' gaps may be further off.", "relaxation_energies": "Missed. 20 were too large by 0.17 eV on average (53% of the measured mean), as an offset and not a factor, and the other hybrids' were larger still. In GaN about 0.07 eV of that comes from how the measured ones are defined. Changes within a host were good to 28%, and those over 0.1 eV had the right sign in 96% of pairs. Ten phonon energies were 37% too low, largely as they leave out the ions beyond the cell.", "light": "Missed. All 16 energies were too low, by 0.45 eV on average (17%; DD-r²SCAN's missed by 12% and HISS's by 11%) and by up to 1.3 in ZnO, though changes over 0.2 eV within a host all had the right sign. Ten widths in GaN were within 11% on average, but their order was unreliable.", "cross_sections": "Missed badly. 30 of 44 got a value. The 16 that release under three times their relaxation energy were off by a median factor of 10, and by up to 10⁵. The other 14 were off by a median factor of about 6,000, and by up to 10¹⁰ or more, nearly all too low, as were all 7 at attractive centres.", "barriers": "Missed. The cross-sections' own had a value for only 11, which missed by 0.02 eV on average, or as much as their size. Of the 16 classical barriers on the curves, 8 were under 0.1 eV, and the rest were 0.12 to 2.3 eV. So a high barrier or a small cross-section here doesn't show that the real capture is slow."}, "known_error": "A random sample, of 69 levels of 25 defects, was repeated in HSE06 in a cell about twice as large, at one k-point. In gaps over 2 eV the levels moved by 0.3% of the gap on average, the relaxation energies by 1.5% of their mean and the barriers by 5% of theirs. In narrower gaps those were 1.3%, 7% and 27%, the last mostly in a few cases. Cross-sections typically moved under twofold, but at worst by over 10⁵ (in Ge). By the later, fuller set of those repeats, about one in nine distances between the minima, and one in seven Huang–Rhys factors, moved by 10% or more. Searching 26 crossings in all coordinates changed their barriers by about 20% of their mean, and lowered 5 by over 0.1 eV. In a small cell, VASP's HSE06 repeated 172 sums of the two relaxation energies to 0.3% of their mean in the wider gaps, and to 0.5% in the narrower. In one more it ended in another electronic state, and was 55% higher. A barrier that rests on an extended curve is rough. Searching 47 defects again, with three times the random moves, found a state that was over 0.1 eV lower at 5 of their 154 stable charges (3%), all in oxides.", "definitions": "Q is the mass-weighted distance along the straight line from the higher charge's minimum (x = 0) to the lower's (x = 1). A charge's relaxation energy is its energy at the other's structure above its own minimum. Its phonon energy is from the cell's curvature along Q about that minimum, and its Huang–Rhys factor counts the phonons in its relaxation. A barrier on the curves is the least classical energy at which the two states meet, with the carrier at its band's edge. Tunnelling or a crossing off the line can make a real activation energy far lower, and a repulsive centre's field adds to it. Marcus's is (released − λ)²/4λ, for the mean relaxation energy λ, where the two are within twofold. A capture is inverted if it releases more than the final charge's relaxation energy. Light's energies are vertical ones, between the level and that band's edge. They're given where they lie in the gap and both charges keep the carrier on the defect, and don't show that it glows. A width is at half height, for a Gaussian. It takes one vibration along the line for all those in the cell, and so is narrower than they would give wherever soft and stiff ones both take part. A cross-section is for direct capture by many phonons alone, into one final structure, and is the coefficient over √(3kT/m), with the density-of-states mass. It leaves out capture through excited or hydrogen-like states, other vibrations, Auger capture and light, so a real one can be far larger. The carrier is taken to be in its band, though many oxides trap holes by themselves. A host's atom between the sites, with an empty site beside it, has sometimes just swung aside by about 1 Å, with its bonds whole. A small v is a vacancy.", "notes_with_values_in_HSE06_unless_they_name_another_method": ["Some of these results are doubtful; see the notes after them."], "band_gap_eV": {"HSE06": 5.77, "DD-r²SCAN": 6.95, "HISS": 6.62, "r²SCAN": 4.99}, "level_above_valence_band_eV": {"HSE06": 4.03, "DD-r²SCAN": 4.58, "HISS": 4.6, "r²SCAN": 3.35}, "distance_between_the_minima_u½Å": {"HSE06": 3.98, "DD-r²SCAN": 4.0, "HISS": 3.91, "r²SCAN": 4.14}, "longest_move_of_an_atom_Å": {"HSE06": 0.65, "DD-r²SCAN": 0.65, "HISS": 0.64, "r²SCAN": 0.67}, "part_of_each_relaxation_energy_from_ions_beyond_the_cell_eV": 0.21, "states": [{"charge": 0, "net_spin_μB": 0, "structure_in_HSE06": "One Si lies between the sites, with 3 N at 2.10 to 2.72 Å and 2 Si at 2.34 to 2.53 Å.", "relaxation_energy_eV": {"HSE06": 1.26, "DD-r²SCAN": 1.31, "HISS": 1.32, "r²SCAN": 1.24}, "phonon_energy_meV": {"HSE06": 34, "DD-r²SCAN": 35, "HISS": 36, "r²SCAN": 34}, "Huang_Rhys_factor": {"HSE06": 32.0, "DD-r²SCAN": 33.0, "HISS": 33.0, "r²SCAN": 32.0}}, {"charge": -1, "net_spin_μB": 1, "structure_in_HSE06": "One Si lies between the sites, with 2 N at 2.08 to 2.69 Å and 2 Si at 2.28 to 2.60 Å.", "relaxation_energy_eV": {"HSE06": 1.48, "DD-r²SCAN": 1.6, "HISS": 1.64, "r²SCAN": 1.45}, "phonon_energy_meV": {"HSE06": 29, "DD-r²SCAN": 30, "HISS": 31, "r²SCAN": 29}, "Huang_Rhys_factor": {"HSE06": 45.0, "DD-r²SCAN": 48.0, "HISS": 48.0, "r²SCAN": 44.0}}], "electron_capture": {"reaction": "Si_i(0) + e⁻ → Si_i(-1)", "centre": "neutral", "energy_released_eV": {"HSE06": 1.74, "DD-r²SCAN": 2.37, "HISS": 2.03, "r²SCAN": 1.64}, "barrier_rests_on_an_extended_curve_in": "HSE06, DD-r²SCAN, HISS and r²SCAN", "barrier_on_the_curves_eV": {"HSE06": 0.02, "HISS": 0.04, "r²SCAN": 0.01}, "Marcus's_barrier_eV": {"HSE06": 0.03, "DD-r²SCAN": 0.14, "HISS": 0.05, "r²SCAN": 0.02}, "emitted_light_eV": {"HSE06": 0.26, "DD-r²SCAN": 0.77, "HISS": 0.39, "r²SCAN": 0.19}, "its_width_at_0_K_eV": {"DD-r²SCAN": 0.54}, "absorbed_light_that_frees_the_carrier_eV": {"HSE06": 2.99, "DD-r²SCAN": 3.69, "HISS": 3.34, "r²SCAN": 2.88}, "doubts_on_the_cross_section": "The coupling is that of one of several orbitals of nearly the same energy, so the carrier's own may differ. With the coupling at Si_i(0) instead, HSE06 gives 9.8e-16 cm². A value over 6.0e-14 cm² passes what s-wave scattering allows at 300 K, so it only shows that the capture is very fast.", "direct_multiphonon_cross_section_at_300_K_cm²": {"HSE06": 3.3e-13, "DD-r²SCAN": 1.4e-14, "HISS": 1.9e-13, "r²SCAN": 4.5e-13}, "its_range_among_the_hybrids_in_decades": 1.4, "in_HSE06": {"coupling_eV_per_u½Å": 0.14, "coupling_taken_at": "Si_i(-1)", "Sommerfeld_factor_at_300_K": 1.0, "coefficient_at_300_K_cm³_per_s": 4.6e-06, "cross_section_cm²": {"150 K": 4.4e-13, "450 K": 2.8e-13}, "its_activation_energy_near_300_K_eV": -0.01}}, "hole_capture": {"reaction": "Si_i(-1) + h⁺ → Si_i(0)", "centre": "attractive", "energy_released_eV": {"HSE06": 4.03, "DD-r²SCAN": 4.58, "HISS": 4.6, "r²SCAN": 3.35}, "barrier_rests_on_an_extended_curve_in": "DD-r²SCAN", "barrier_on_the_curves_eV": {"HSE06": "not found, as too few points count", "DD-r²SCAN": "over 2.5", "HISS": "not found, as the level stops moving", "r²SCAN": "not found, as too few points count"}, "Marcus's_barrier_eV": {"HSE06": 1.3, "DD-r²SCAN": 1.67, "HISS": 1.65, "r²SCAN": 0.75}, "emitted_light_eV": {"HSE06": 2.77, "DD-r²SCAN": 3.26, "HISS": 3.28, "r²SCAN": 2.11}, "its_width_at_0_K_eV": {"HSE06": 0.42, "DD-r²SCAN": 0.42, "HISS": 0.43, "r²SCAN": 0.42}, "absorbed_light_that_frees_the_carrier_eV": {"HSE06": 5.51, "DD-r²SCAN": 6.18, "HISS": 6.24, "r²SCAN": 4.79}, "doubts_on_the_cross_section": "An attractive centre often captures much faster through its hydrogen-like states.", "direct_multiphonon_cross_section_at_300_K_cm²": {"DD-r²SCAN": "under 1e-24"}, "in_HSE06": {"coupling_eV_per_u½Å": 0.016, "coupling_taken_at": "Si_i(0)", "Sommerfeld_factor_at_300_K": 21.0}}, "agreement_between_methods": {"the_level_lies": {"in the gap's upper half": "HSE06, DD-r²SCAN, HISS and r²SCAN"}, "the_electron's_capture_is": {"inverted": "HSE06, DD-r²SCAN, HISS and r²SCAN"}, "the_hole's_capture_is": {"inverted": "HSE06, DD-r²SCAN, HISS and r²SCAN"}, "range_of_λ_among_the_hybrids_as_percent_of_its_mean": 8}, "atoms_in_HSE06": {"orbital_that_takes_the_carrier": "By Löwdin's projections at x = 0.5 and one k-point, which can make like atoms differ, it has 66% on Si1 (mostly p) and 11% on N2 (mostly p), and 2% on the half of the atoms that is furthest from the defect.", "bonds_and_near_distances_that_change_most_Å_from_0_to_-1": ["N2–Si1 2.142 → 2.846", "Si2–N4 1.757 → 1.826", "Si4–N2 1.756 → 1.696", "Si2–Si1 2.335 → 2.280", "Si2–N5 1.792 → 1.845", "Si3–N2 1.766 → 1.720"], "columns": "atom | place at x = 0, in Å from the defect's middle | move to x = 1, in Å | moments at x = 0 and 1, in μB | Bader charges likewise", "nearest_atoms": ["Si1 | 0.00 0.00 0.00 | 0.09 0.10 0.63 | 0.00 0.53 | 0.23 -0.35", "N1 | 1.11 -1.68 0.60 | -0.01 -0.04 0.04 | 0.00 0.02 | -2.41 -2.45", "N2 | -1.20 -1.56 -0.84 | -0.14 -0.24 -0.09 | 0.00 0.04 | -2.38 -2.37", "Si2 | -1.98 -1.01 0.72 | 0.09 -0.02 -0.09 | 0.00 0.03 | 3.01 2.95", "Si3 | 0.38 -2.33 -0.90 | -0.08 0.04 0.03 | 0.00 0.03 | 3.16 3.17", "N3 | 1.51 2.42 0.63 | 0.09 0.15 0.00 | 0.00 0.00 | -2.39 -2.40", "N4 | -1.31 -1.70 2.20 | -0.03 -0.10 0.00 | 0.00 0.04 | -2.40 -2.38", "Si4 | -2.08 -1.09 -2.29 | -0.03 -0.05 -0.01 | 0.00 0.01 | 3.18 3.19", "N5 | -3.61 -1.75 0.65 | 0.01 0.01 -0.02 | 0.00 0.00 | -2.37 -2.36"]}, "curves_in_HSE06": {"columns": "x | Q in u½Å | the cell's energy in eV above its own minimum, of Si_i(0) | of Si_i(-1). Brackets mark a point that the curve leaves out, as one charge's electrons are changing their state there or before it, and a dash one that wasn't obtained.", "points": ["-0.92 | -3.66 | 2.624 | –", "-0.70 | -2.80 | 1.427 | –", "-0.49 | -1.93 | 0.629 | –", "-0.27 | -1.07 | 0.176 | (1.813)", "0.00 | 0.00 | 0.000 | 1.272", "0.17 | 0.66 | 0.057 | 0.894", "0.33 | 1.33 | 0.206 | 0.575", "0.50 | 1.99 | 0.418 | 0.332", "0.67 | 2.65 | 0.652 | 0.157", "0.83 | 3.32 | 0.868 | 0.042", "1.00 | 3.98 | 1.049 | 0.000", "1.31 | 5.21 | 1.465 | 0.168", "1.58 | 6.28 | 2.094 | 0.607", "1.87 | 7.45 | (3.093) | 1.395", "2.19 | 8.72 | – | 2.581"]}, "host_crystal": {"primitive_cell_Å": ["0.0000 0.0000 -2.9061", "3.8027 -6.5865 0.0000", "-7.6055 0.0000 0.0000"], "supercell_matrix": [[0, 2, 1], [0, 1, -1], [-4, -1, 0]], "nearest_image_Å": 13.2, "means_over_directions_in_r²SCAN": {"optical_permittivity": 4.02, "static_permittivity": 7.75, "mean_longitudinal_optical_phonon_meV": 130}, "masses_of_one_band_and_valley_in_HSE06": {"electron": {"density_of_states": 0.71, "harmonic_mean": 0.47}, "hole": {"density_of_states": 1.0, "harmonic_mean": 0.96}}}, "notes_on_the_results": {"notes_with_values_in_HSE06_unless_they_name_another_method": ["In the search for starts Si_i(0) had another spin within 0.1 eV, so its spin is undecided.", "At the other charge's structure Si_i(0) has a lower electronic state than the one whose values are given: by 0.18 eV in HSE06 (net spin 2 μB), 0.30 eV in DD-r²SCAN (net spin 2 μB), 0.23 eV in HISS (net spin 2 μB) and 0.20 eV in r²SCAN (net spin 2 μB).", "In HSE06, DD-r²SCAN, HISS and r²SCAN an atom moves by over 0.6 Å, so one straight vibration describes the change only roughly.", "In HISS the level stops moving along the line before it reaches the valence band. An excited state, which an extended curve may follow, or other motions could still take it there, so this doesn't show that holes are captured slowly."]}, "run_times": ["HSE06 relaxation and search for lower electronic states in our DFT code, 3 runs (169 atoms): 16 to 21 s each on one H200.", "HSE06 in our DFT code: both charges' relaxations, the points of both curves, and the searches for lower electronic states (169 atoms): 121 s on one H200.", "HSE06 relaxation of the perfect supercell, and band edges in the primitive cell, in our DFT code (168 atoms): 27 s on one H200.", "HSE06 electron–phonon couplings with the band edges in our DFT code (169 atoms): 84 s on one H200.", "DD-r²SCAN in our DFT code: both charges' relaxations, the points of both curves, and the searches for lower electronic states (169 atoms): 192 s on one H200.", "DD-r²SCAN relaxation of the perfect supercell, and band edges in the primitive cell, in our DFT code (168 atoms): 17 s on one H200.", "HISS in our DFT code: both charges' relaxations, the points of both curves, and the searches for lower electronic states (169 atoms): 202 s on one H200.", "HISS relaxation of the perfect supercell, and band edges in the primitive cell, in our DFT code (168 atoms): 37 s on one H200.", "r²SCAN in our DFT code: both charges' relaxations, the points of both curves, and the searches for lower electronic states (169 atoms): 530 s on 32 vCPUs (AMD EPYC).", "r²SCAN relaxation of the perfect supercell, and band edges in the primitive cell, in our DFT code (168 atoms): 12 s on 32 vCPUs (AMD EPYC)."]}